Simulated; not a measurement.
{"formula": "Y4SnPS2", "space_group": "P2/m", "property": "optical response and colour of a metal", "method": {"name": "r²SCAN", "program": "dft", "known_error": "In our tests on 21 metals, its reflectance near 633 nm missed the measured one by 4 percentage points in the median, but by 19 to 28 in copper, TiN and AuAl₂, and in an earlier test by 38 in VN."}, "notes": ["The spectrum is that of independent particles, without local fields or spin–orbit coupling. The free electrons' damping isn't calculated, but taken as 0.1 eV. The transitions between bands are smeared by 0.1 eV, and their lifetimes, which would smooth peaks and dips, are left out.", "A reflectance is a flat surface's at normal incidence, and the colour is that of its mirror reflection in daylight. They and ε are means over polarisations. The film is free-standing and has that mean ε, and the sunlight is AM1.5G. The sphere is far smaller than the wavelength, and a value for a range is a mean over photon energy.", "The lowest plasmon is taken as the first energy at which ε₁ rises through zero with an ε₂ under 2, or under 5 if that zero is sharp. The strongest peak of energy loss can lie far higher. Over 8 eV ε₁ often grazes zero, so the plasmon can be many eV wide, and another zero could have counted. Its energy hasn't been tested against measurement."], "structure": {"cell": {"a": 7.041, "b": 4.072, "c": 7.097, "beta": 109.6}, "sites": [["Y", "2m", 0.2477, 0, 0.7396], ["Y", "2n", 0.2572, 0.5, 0.2634], ["Sn", "1a", 0, 0, 0], ["P", "1f", 0, 0.5, 0.5], ["S", "1e", 0.5, 0.5, 0], ["S", "1g", 0.5, 0, 0.5]], "relaxed_in": "r²SCAN", "starting_structure": "a calculated one from the Alexandria database"}, "values": {"unscreened_plasma_energy_of_free_electrons_eV": 3.62, "least_unscreened_plasma_energy_over_polarisations_eV": 3.57, "polarisation_of_plasmon_and_onset": "none, as they are those of the mean ε", "lowest_plasmon_eV": 16.17, "interband_onset_eV": null, "reflectance_percent": {"450 nm": 33, "550 nm": 31, "633 nm": 32, "650 nm": 33}, "permittivity_at_633_nm": {"ε1": 4.5, "ε2": 7.9}, "interband_ε2": {"0.5 eV": 9.6, "0.75 eV": 7.1, "1 eV": 6.2, "1.25 eV": 8.2, "1.5 eV": 8.9, "2 eV": 7.7, "3 eV": 8.5, "5 eV": 6.7}, "colour_CIELAB": {"L*": 63, "a*": 2, "b*": -2, "C*": 3}, "sunlight_absorbed_by_an_opaque_piece_percent": 62, "daylight_through_a_10_nm_film_percent": 48, "width_of_hyperbolic_range_eV": 0.0, "absorption_of_a_small_sphere_in_water_um2_per_um3": {"400 to 700 nm": 16, "700 to 1350 nm": 10}, "mean_interband_ε2_from_800_to_2500_nm": 7.7}, "ground_state": {"method": "r²SCAN", "program": "dft", "energy_above_hull_meV_per_atom": 76, "magnetic_order": "none"}, "notes_on_the_results": {"notes": ["The free electrons' plasma energy is 3.62 eV (3.7 at 16° from a, 3.6 along b and 3.6 at 35° from c). The mean ε₁ first rises through zero at 1.02 eV, but with an ε₂ of 7.4 that is too damped to count as a plasmon. The lowest zero that is sharp, or has little loss, is the plasmon at 16.17 eV.", "Up to 8 eV, the mean ε₂ of the transitions between bands has local peaks of 8.9 at 1.5 eV, 8.5 at 3.1 eV and 7.1 at 5.3 eV. It is already over 1 at 0.3 eV, the lowest energy that is looked at, so no onset is given. A clear window, in which it stays under 1 just above the plasmon, is looked for only where the plasmon lies under 5 eV.", "At 633 nm, depending on the polarisation, the reflectance runs from 31 to 34%, a contrast of 3 points.", "Between 0.5 and 5 eV, a small sphere of it in water absorbs with its most prominent peak at 0.94 eV, where its cross-section for each volume is 12 μm² per μm³ and ε is −3.0 + 5.8i for the polarisation that absorbs most. By 5 eV that cross-section has risen further, to 41. The sphere's plasmon needs ε₁ near −3.5 and a small ε₂.", "From 6.68 eV to 7.16 eV, ε₁ is negative for one polarisation and positive for another, and that is the widest of several such stretches. But to count as hyperbolic it has to be larger in size than ε₂ in both, and no such range is 0.05 eV wide. Within that stretch it comes nearest at 6.95 eV, where ε is −0.97 + 6.7i along b and 1.0 + 7.3i nearly perpendicular to the bc plane."]}, "run_times": {"this_property": ["r²SCAN single point with independent-particle optics (8 atoms, 324 k-points, 113 bands, k·p interpolation between the k-points): 1.8 min on 4 vCPUs (AMD EPYC)."]}}